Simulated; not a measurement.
{"material": "amorphous SiO₂/largely crystalline HfO₂ with an oxide layer of 75% Lu and 25% Sr", "family": "dipole layers between amorphous silica and largely crystalline hafnia", "design": {"dopant": "Lu", "codopant": "Sr", "share": 25}, "added_cations_1e14_per_cm2": {"Lu": 5.44, "Sr": 1.81}, "method": "Learned potentials made this structure. NEP89 quenched the two films, and PET-MAD relaxed them, and then, with every mass set to 25 u, melted the middle of the stack at 5000 K, held it at 3200 K for 4.5 ps, cooled it to 1400 K in 9 ps and then to 100 K, and relaxed it. r²SCAN at 500 eV (PAW, Γ point, dipole correction) then relaxed it for up to 12 steps, towards 0.12 eV/Å. Atoms tagged 0 stayed where the potentials put them, and those tagged 2 moved as one body. The undoped stacks' and crystalline oxides' values were calculated beforehand in the DFT code, with the same PAW files. A threshold shift is the vacuum step of a blank, which is the same stack with a layer of HfO₂, less this stack's.", "check_against_measurements": "This method missed its check: for six elements, differences between mean shifts were 0.32 V off, where 0.25 was allowed and predicting no change gives 0.44. That supports a large change's direction, and not its size. The other quantities are unchecked. No measured shift was compared for Lu. Measured with Sr alone, in other stacks: the most negative of five caps of unknown dose (Kirsch et al., Applied Physics Letters, 2008), whose shifts were 0.25 to 0.6 V in size (Sivasubramani et al., VLSI Symposium 2007).", "limits": "There is no silicon channel, gate metal or fixed charge, and the layer was put at the interface by hand. The potentials have no explicit long-range electrostatics. PET-MAD's energies favour large dipoles more than r²SCAN's do, so it probably exaggerates differences between layers. The slab's free faces can set its gap. The melt's height is fixed by an assumed volume for each oxide, which the added thickness mostly repeats.", "note": "This is one small glass. Its step scatters from glass to glass by 0.6 to 1.2 V, depending on the layer, so only the mean of many is a prediction. A state's shares are as the DFT code divides it among the atoms, and another division would give other shares.", "zero_of_the_shifts": "The blank only adds HfO₂ to HfO₂, which should shift nothing, yet its vacuum step lies 0.26 ± 0.05 V from that of the stack with no layer, for an unknown cause. So the zero of these shifts is unsure by about that much, and those from the blank were mostly more negative than the measured ones.", "threshold_shift_of_all_cells_V": {"mean": -0.418, "standard_error": 0.079, "cells": 126, "mean_from_the_stack_with_no_layer": -0.154}, "r2SCAN": {"vacuum_step_hafnia_less_silica_eV": -0.401, "slab_gap_eV": 3.908, "highest_filled_state_shares": {"Si": 0.0, "O": 0.96, "Hf": 0.04, "Sr": 0.0, "Lu": 0.0}, "lowest_empty_state_shares": {"Si": 0.04, "O": 0.55, "Hf": 0.29, "Sr": 0.04, "Lu": 0.08}, "threshold_shift_V": -1.142, "largest_force_left_eV_per_angstrom": 0.337, "dopants": {"Lu": {"effective_coordination_number": 4.78, "oxygen_bond_angstrom": 2.176, "share_of_its_oxygens_on_Si": 0.46, "share_of_its_oxygens_on_Hf": 0.65}, "Sr": {"effective_coordination_number": 5.99, "oxygen_bond_angstrom": 2.67, "share_of_its_oxygens_on_Si": 0.8, "share_of_its_oxygens_on_Hf": 0.4}}, "Si_O_Si_bridges": 41, "oxygens_on_one_Si": 15, "O_O_bonds": 0}, "structure_from_the_learned_potentials": {"cell_angstrom": [10.5, 10.5, 29.0], "elements": "Si O Si Si Si O O O O Si O O Si O O O O O Si O O Si O O Si Si O Si O Si O O O O Si O O Si O Si O O O Si Si O Si Si Si O Si O O O Si O O O O O O O O Si O O O O O Si O O Hf O Hf O O O O O O Hf O O O Hf Hf O Hf O O Hf Hf Hf O O Hf O Hf O O Hf Hf Hf O Hf O O O Hf O O Hf Hf Hf O O O O O O Hf O O Hf O O O O O O O O O O Hf O O Hf Hf O O O O Sr O O O O O O Lu O Lu Lu Sr Lu O O O O Lu Lu", "tags": "0000100111000100000111001101100111011011100001101100001110011011110010002212121222122121222221112111211221222211221221211221112222211111121111111111111111111111111", "positions_angstrom": [[8.664, 9.329, 6.355], [10.185, 8.838, 6.294], [7.684, 6.596, 6.208], [7.259, 2.282, 8.634], [9.1, 7.043, 11.047], [2.057, 10.131, 6.276], [5.978, 1.662, 7.84], [2.494, 6.186, 11.783], [4.381, 7.858, 12.035], [2.771, 2.376, 9.183], [9.453, 3.037, 5.361], [3.985, 9.291, 7.751], [4.941, 5.082, 6.381], [10.054, 0.038, 9.834], [10.035, 4.465, 7.61], [1.264, 8.725, 8.339], [8.048, 9.364, 7.875], [1.68, 3.224, 8.407], [7.469, 8.053, 8.674], [1.04, 2.719, 14.84], [3.503, 7.42, 9.618], [8.773, 3.822, 16.314], [6.226, 5.941, 5.865], [8.746, 0.332, 5.744], [5.191, 4.441, 9.369], [3.811, 6.672, 11.026], [8.416, 2.32, 7.518], [9.086, 1.206, 10.538], [4.058, 3.278, 9.577], [5.539, 1.998, 6.294], [4.389, 0.881, 6.024], [8.09, 8.709, 15.657], [10.458, 7.931, 10.584], [7.62, 1.201, 9.806], [3.386, 0.126, 7.065], [2.289, 1.916, 10.729], [0.906, 4.805, 10.108], [2.026, 5.938, 6.228], [8.936, 1.105, 12.143], [4.787, 9.448, 11.836], [6.656, 3.693, 9.282], [6.88, 1.986, 5.371], [7.811, 8.13, 5.606], [4.512, 8.522, 9.052], [0.859, 4.606, 8.524], [9.506, 2.781, 10.232], [2.187, 0.517, 11.648], [1.22, 8.806, 6.718], [9.212, 4.014, 11.3], [4.906, 5.476, 10.633], [9.922, 4.499, 5.981], [8.8, 5.603, 5.586], [1.813, 5.718, 7.829], [5.887, 7.891, 8.533], [9.238, 9.866, 16.065], [9.031, 5.486, 10.577], [3.617, 0.04, 12.269], [4.932, 5.23, 7.984], [3.539, 5.602, 5.762], [1.8, 9.697, 10.752], [1.12, 0.806, 12.787], [0.9, 5.006, 5.465], [4.925, 9.598, 10.224], [0.574, 9.225, 9.768], [7.943, 7.888, 10.222], [9.103, 6.993, 12.665], [4.967, 3.49, 6.07], [1.839, 7.519, 5.975], [0.067, 8.913, 15.868], [8.409, 1.913, 5.947], [7.998, 6.759, 7.822], [3.024, 1.074, 8.309], [6.223, 5.179, 22.113], [7.334, 3.429, 21.823], [4.542, 0.106, 16.961], [10.056, 10.427, 21.625], [8.718, 5.393, 15.808], [7.665, 1.68, 23.637], [9.567, 7.215, 18.71], [4.856, 1.677, 23.589], [10.055, 3.422, 21.621], [3.558, 10.426, 23.212], [6.075, 10.466, 18.106], [2.086, 10.426, 21.82], [7.336, 10.432, 21.823], [1.632, 2.516, 16.683], [0.971, 1.676, 22.102], [3.544, 1.031, 19.096], [0.973, 8.677, 22.105], [2.414, 8.678, 23.635], [2.413, 1.679, 23.628], [8.81, 3.427, 23.21], [0.972, 5.175, 22.103], [10.344, 3.41, 19.372], [5.966, 3.973, 14.432], [3.378, 4.208, 13.38], [6.223, 8.681, 22.111], [8.846, 10.222, 17.624], [7.888, 6.788, 19.626], [5.741, 0.956, 15.516], [4.807, 10.43, 21.629], [5.108, 5.732, 18.249], [3.383, 2.853, 19.705], [8.81, 10.429, 23.212], [7.667, 5.178, 23.639], [10.13, 1.906, 13.766], [10.108, 1.678, 23.581], [4.857, 5.178, 23.588], [2.085, 6.927, 21.821], [6.22, 1.68, 22.112], [6.3, 5.269, 19.995], [6.071, 6.639, 14.029], [3.559, 6.926, 23.213], [3.556, 3.427, 23.212], [1.742, 0.056, 19.049], [10.053, 6.926, 21.621], [4.856, 8.676, 23.585], [1.175, 8.862, 19.931], [2.414, 5.176, 23.634], [0.867, 0.977, 17.528], [8.77, 2.051, 19.355], [8.812, 6.927, 23.213], [7.666, 8.683, 23.639], [2.933, 6.969, 14.749], [2.854, 7.735, 16.622], [3.538, 1.926, 16.504], [4.805, 6.927, 21.628], [10.108, 5.175, 23.578], [4.805, 3.427, 21.63], [2.086, 3.428, 21.817], [10.108, 8.672, 23.581], [8.734, 4.71, 19.517], [1.149, 6.793, 17.084], [4.552, 5.14, 16.389], [2.139, 3.582, 18.366], [7.64, 0.074, 19.228], [0.905, 5.024, 20.057], [7.335, 6.93, 21.828], [7.179, 3.376, 19.359], [4.378, 5.506, 14.392], [10.114, 3.558, 17.232], [7.289, 8.699, 19.979], [7.404, 3.476, 17.231], [6.786, 6.7, 17.941], [6.701, 1.748, 13.288], [6.384, 1.665, 20.034], [8.664, 3.112, 14.838], [4.641, 8.796, 16.0], [6.007, 9.783, 12.818], [9.295, 0.559, 14.975], [7.844, 3.84, 12.171], [7.687, 5.188, 13.821], [2.731, 9.548, 17.521], [5.435, 3.008, 16.236], [9.557, 7.179, 16.647], [1.133, 7.837, 13.107], [1.921, 4.101, 11.86], [1.195, 1.851, 20.036], [4.983, 3.624, 18.603], [10.391, 3.774, 12.475], [3.506, 6.882, 18.364], [1.166, 6.892, 19.215], [6.26, 8.667, 14.658]]}, "structure_after_r2SCAN": {"cell_angstrom": [10.5, 10.5, 29.0], "elements": "Si O Si Si Si O O O O Si O O Si O O O O O Si O O Si O O Si Si O Si O Si O O O O Si O O Si O Si O O O Si Si O Si Si Si O Si O O O Si O O O O O O O O Si O O O O O Si O O Hf O Hf O O O O O O Hf O O O Hf Hf O Hf O O Hf Hf Hf O O Hf O Hf O O Hf Hf Hf O Hf O O O Hf O O Hf Hf Hf O O O O O O Hf O O Hf O O O O O O O O O O Hf O O Hf Hf O O O O Sr O O O O O O Lu O Lu Lu Sr Lu O O O O Lu Lu", "tags": "0000100111000100000111001101100111011011100001101100001110011011110010002212121222122121222221112111211221222211221221211221112222211111121111111111111111111111111", "positions_angstrom": [[8.664, 9.329, 6.355], [10.185, 8.838, 6.294], [7.684, 6.596, 6.208], [7.259, 2.282, 8.634], [9.189, 7.165, 10.993], [2.057, 10.131, 6.276], [5.978, 1.662, 7.84], [2.586, 6.079, 11.717], [4.472, 7.854, 11.94], [2.78, 2.379, 9.191], [9.453, 3.037, 5.361], [3.985, 9.291, 7.751], [4.941, 5.082, 6.381], [10.158, 0.068, 9.701], [10.035, 4.465, 7.61], [1.264, 8.725, 8.339], [8.048, 9.364, 7.875], [1.68, 3.224, 8.407], [7.469, 8.053, 8.674], [1.572, 2.735, 14.154], [3.509, 7.399, 9.585], [9.296, 3.78, 15.957], [6.226, 5.941, 5.865], [8.746, 0.332, 5.744], [5.216, 4.444, 9.357], [3.87, 6.647, 10.976], [8.416, 2.32, 7.518], [9.222, 1.242, 10.395], [4.056, 3.304, 9.583], [5.539, 1.998, 6.294], [4.389, 0.881, 6.024], [8.723, 8.642, 15.288], [10.557, 8.044, 10.608], [7.674, 1.244, 9.819], [3.386, 0.126, 7.065], [2.37, 1.901, 10.76], [0.734, 4.69, 10.133], [2.026, 5.938, 6.228], [9.121, 1.085, 11.995], [4.925, 9.435, 11.755], [6.66, 3.685, 9.26], [6.88, 1.986, 5.371], [7.811, 8.13, 5.606], [4.512, 8.522, 9.052], [0.859, 4.606, 8.524], [9.726, 2.732, 10.003], [2.338, 0.44, 11.586], [1.22, 8.806, 6.718], [9.63, 4.132, 10.946], [5.011, 5.503, 10.594], [9.922, 4.499, 5.981], [8.8, 5.603, 5.586], [1.813, 5.718, 7.829], [5.887, 7.891, 8.533], [9.869, 9.769, 15.719], [9.098, 5.667, 10.432], [3.768, 0.012, 12.244], [4.932, 5.23, 7.984], [3.539, 5.602, 5.762], [2.006, 9.723, 10.559], [1.215, 0.448, 12.696], [0.9, 5.006, 5.465], [4.95, 9.636, 10.151], [0.665, 9.276, 9.74], [8.0, 8.006, 10.204], [9.213, 7.097, 12.606], [4.967, 3.49, 6.07], [1.839, 7.519, 5.975], [0.664, 8.843, 15.289], [8.409, 1.913, 5.947], [7.998, 6.759, 7.822], [3.024, 1.074, 8.309], [6.912, 4.961, 21.631], [8.024, 3.211, 21.34], [5.221, -0.015, 16.488], [10.746, 10.208, 21.143], [9.324, 5.346, 15.464], [8.355, 1.462, 23.154], [10.269, 6.996, 18.299], [5.546, 1.458, 23.106], [10.744, 3.204, 21.138], [4.248, 10.208, 22.729], [6.775, 10.246, 17.608], [2.776, 10.207, 21.337], [8.026, 10.213, 21.341], [2.199, 2.349, 16.053], [1.661, 1.458, 21.62], [4.199, 0.9, 18.54], [1.662, 8.458, 21.622], [3.104, 8.459, 23.152], [3.103, 1.461, 23.146], [9.5, 3.208, 22.727], [1.662, 4.957, 21.621], [11.016, 3.214, 18.851], [6.45, 3.969, 14.154], [3.975, 4.054, 13.122], [6.913, 8.462, 21.629], [9.619, 9.887, 17.33], [8.59, 6.583, 19.19], [6.363, 1.015, 15.156], [5.496, 10.211, 21.146], [5.747, 5.635, 17.956], [3.877, 2.698, 19.179], [9.5, 10.21, 22.729], [8.357, 4.959, 23.156], [10.369, 1.889, 13.467], [10.798, 1.459, 23.099], [5.547, 4.96, 23.105], [2.775, 6.708, 21.338], [6.91, 1.461, 21.63], [7.007, 5.047, 19.551], [6.577, 6.569, 13.563], [4.249, 6.707, 22.73], [4.246, 3.208, 22.729], [2.408, -0.142, 18.478], [10.743, 6.707, 21.139], [5.546, 8.458, 23.102], [1.861, 8.705, 19.446], [3.103, 4.958, 23.151], [1.525, 0.801, 16.958], [9.448, 1.854, 18.867], [9.502, 6.709, 22.73], [8.356, 8.465, 23.156], [3.472, 6.882, 14.36], [3.684, 7.48, 16.259], [4.079, 1.807, 15.948], [5.495, 6.709, 21.146], [10.798, 4.956, 23.096], [5.495, 3.208, 21.147], [2.775, 3.21, 21.334], [10.798, 8.454, 23.098], [9.441, 4.509, 19.073], [1.859, 6.771, 16.656], [5.058, 5.37, 16.048], [2.652, 3.356, 17.758], [8.282, -0.148, 18.809], [1.681, 4.773, 19.569], [8.024, 6.712, 21.346], [7.867, 3.17, 18.962], [4.935, 5.485, 14.024], [10.68, 3.388, 16.731], [7.952, 8.485, 19.546], [7.954, 3.441, 16.884], [7.426, 6.57, 17.56], [6.813, 1.886, 12.76], [7.052, 1.455, 19.549], [9.027, 3.081, 14.51], [5.354, 8.698, 15.511], [6.256, 9.782, 12.545], [9.844, 0.632, 14.882], [8.177, 3.828, 11.782], [8.213, 5.101, 13.463], [3.435, 9.353, 17.027], [5.958, 2.968, 15.901], [10.232, 7.108, 16.261], [1.45, 8.095, 13.1], [2.188, 3.995, 12.111], [1.896, 1.654, 19.528], [5.482, 3.535, 18.139], [10.554, 3.817, 12.336], [4.153, 6.762, 18.169], [1.895, 6.718, 18.797], [6.974, 8.547, 14.174]]}, "run_times": ["melt and quench of 2 cells with the learned potential PET-MAD, 64 runs (163 atoms): 2,035 to 5,457 s each on 4 vCPUs (AMD EPYC, Intel Xeon).", "r²SCAN relaxation, 127 runs (163 atoms): 138 to 1,285 s each on 16 vCPUs (AMD EPYC, Intel Xeon).", "HSE06 single point, 4 runs (163 atoms): 678 to 1,212 s each on 16 vCPUs (Intel Xeon)."]}